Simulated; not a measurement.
{"material": "amorphous SiO₂/largely crystalline HfO₂ with an oxide layer of 50% Lu and 50% Nb, at 3.6×10¹⁴ cations/cm²", "family": "thinner and thicker dipole layers between amorphous silica and largely crystalline hafnia", "design": {"dopant": "Lu", "codopant": "Nb", "share": 50, "cations": 4}, "added_cations_1e14_per_cm2": {"Lu": 1.81, "Nb": 1.81}, "method": "Learned potentials made this structure. NEP89 quenched the two films, and PET-MAD relaxed them, and then, with every mass set to 25 u, melted the middle of the stack at 5000 K, held it at 3200 K for 4.5 ps, cooled it to 1400 K in 9 ps and then to 100 K, and relaxed it. r²SCAN at 500 eV (PAW, Γ point, dipole correction) then relaxed it for up to 12 steps, towards 0.12 eV/Å. Atoms tagged 0 stayed where the potentials put them, and those tagged 2 moved as one body. The undoped stacks' and crystalline oxides' values were calculated beforehand in the DFT code, with the same PAW files. A threshold shift is the vacuum step of a blank, which is the same stack with a layer of HfO₂, less this stack's. The blank's layer has as many cations as this one. What HSE06 adds to the blank is taken from a blank with eight. No cell was tested for whether bonds still join the silica to the hafnia.", "check_against_measurements": "At this dose the method failed its check. With La, Al and Y, mean shifts from the blank were 0.165 V off, where predicting no shift gives 0.166, though the three came out in the measured order. From the stack with no layer, which wasn't the check's zero, they were 0.05 V off. The measured values were interpolated or scaled from other doses, and the other elements and quantities are unchecked at this one. No measured shift was compared for Lu. No measured shift was compared for Nb.", "limits": "There is no silicon channel, gate metal or fixed charge, and the layer was put at the interface by hand. The potentials have no explicit long-range electrostatics. PET-MAD's energies favour large dipoles more than r²SCAN's do, so it probably exaggerates differences between layers. The slab's free faces can set its gap. The melt's height is fixed by an assumed volume for each oxide, which the added thickness mostly repeats.", "note": "This is one small glass. Its step scatters from glass to glass by 0.6 to 1.2 V, depending on the layer, so only the mean of many is a prediction. A state's shares are as the DFT code divides it among the atoms, and another division would give other shares.", "zero_of_the_shifts": "The blank only adds HfO₂ to HfO₂, which should shift nothing, yet its vacuum step lies 0.21 ± 0.05 V from that of the stack with no layer, for an unknown cause. So the zero of these shifts is unsure by about that much, and those from the blank were mostly more negative than the measured ones. This layer's mean shift is negative from the blank and positive from the stack with no layer, so the calculation doesn't show which way it moves a threshold.", "threshold_shift_of_all_cells_V": {"mean": -0.045, "standard_error": 0.076, "cells": 127, "mean_from_the_stack_with_no_layer": 0.175}, "r2SCAN": {"vacuum_step_hafnia_less_silica_eV": -1.689, "slab_gap_eV": 3.898, "highest_filled_state_shares": {"Si": 0.01, "O": 0.94, "Hf": 0.04, "Nb": 0.0, "Lu": 0.01}, "lowest_empty_state_shares": {"Si": 0.01, "O": 0.31, "Hf": 0.04, "Nb": 0.63, "Lu": 0.01}, "threshold_shift_V": 0.112, "largest_force_left_eV_per_angstrom": 0.142, "dopants": {"Lu": {"effective_coordination_number": 5.35, "oxygen_bond_angstrom": 2.228, "share_of_its_oxygens_on_Si": 0.2, "share_of_its_oxygens_on_Hf": 0.8}, "Nb": {"effective_coordination_number": 4.74, "oxygen_bond_angstrom": 1.943, "share_of_its_oxygens_on_Si": 0.3, "share_of_its_oxygens_on_Hf": 0.6}}, "Si_O_Si_bridges": 43, "oxygens_on_one_Si": 10, "O_O_bonds": 0}, "structure_from_the_learned_potentials": {"cell_angstrom": [10.5, 10.5, 28.0], "elements": "Si O O O O Si O Si O O O O O O O O Si O O O O Si Si O Si Si Si Si O O O O O O O O O Si O O O Si Si O O O Si O Si Si Si Si O O Si O O O O O O O Si Si O O Si Si O Si O O O O O O O Hf O O O O O O Hf Hf Hf Hf Hf Hf Hf O O Hf Hf Hf Hf Hf Hf Hf Hf Hf Hf O O O O O Hf O O O Hf O O Hf O O O O O O O O O O O O O Hf O O Hf O O O O O Hf O O O O O Nb O O O O O Lu Lu O Nb O O", "tags": "000001100110010111111111100010001000000110111110011101001001010011111110221112121112121112222121111112212212211121221112221222122211222211122112111111111111", "positions_angstrom": [[9.438, 1.567, 7.361], [3.667, 6.087, 7.52], [10.252, 8.343, 5.741], [7.912, 2.169, 7.514], [0.241, 3.894, 8.642], [10.206, 7.589, 12.158], [0.596, 0.722, 13.592], [0.986, 3.529, 7.269], [6.335, 0.138, 7.276], [0.232, 5.397, 16.636], [4.852, 0.13, 10.885], [3.45, 8.221, 9.044], [4.907, 9.695, 5.384], [1.553, 2.208, 10.757], [9.073, 8.654, 8.24], [1.491, 9.178, 15.165], [1.202, 5.234, 12.292], [6.628, 1.986, 14.533], [0.714, 5.161, 10.76], [3.043, 1.878, 13.031], [3.55, 9.523, 12.958], [6.259, 7.106, 10.747], [6.934, 1.107, 13.169], [1.104, 6.841, 12.595], [10.036, 4.894, 9.696], [6.342, 1.71, 7.631], [2.511, 9.424, 8.454], [1.383, 8.343, 5.944], [9.942, 8.983, 12.914], [2.467, 2.821, 7.391], [5.47, 8.047, 7.324], [5.261, 2.635, 6.815], [7.901, 4.063, 13.075], [9.355, 0.16, 6.58], [1.267, 4.969, 6.595], [10.402, 2.577, 6.505], [9.43, 6.233, 8.981], [3.481, 10.419, 5.796], [10.253, 1.352, 8.755], [1.784, 10.346, 9.558], [5.378, 6.551, 9.506], [2.72, 5.62, 6.274], [2.79, 2.747, 11.717], [8.788, 4.364, 10.617], [5.975, 1.859, 9.201], [5.434, 8.152, 11.653], [0.031, 9.049, 15.823], [7.583, 8.795, 5.995], [6.082, 9.27, 6.46], [5.363, 1.67, 10.67], [4.942, 9.613, 12.167], [9.064, 7.705, 9.507], [2.229, 6.995, 5.51], [10.179, 0.409, 11.126], [9.071, 9.065, 6.651], [2.196, 9.582, 5.225], [4.112, 5.863, 16.906], [1.453, 8.596, 7.55], [3.56, 4.339, 5.608], [7.595, 7.826, 10.174], [3.37, 10.364, 7.436], [10.21, 8.04, 10.591], [4.518, 7.212, 8.333], [3.714, 2.834, 6.294], [6.488, 1.922, 11.826], [0.288, 4.466, 13.421], [9.926, 0.104, 12.696], [8.132, 5.148, 11.899], [2.284, 6.132, 15.111], [0.708, 0.987, 10.032], [4.138, 2.73, 10.811], [3.457, 1.497, 5.364], [0.302, 9.716, 20.748], [3.806, 1.942, 20.956], [9.37, 8.077, 15.298], [2.034, 5.719, 18.431], [9.168, 0.513, 18.911], [7.305, 0.469, 22.337], [5.576, 3.37, 19.104], [7.301, 9.715, 20.75], [7.276, 3.193, 16.903], [5.559, 8.794, 19.034], [2.227, 3.248, 19.042], [5.553, 6.876, 22.768], [7.231, 4.535, 18.614], [3.804, 0.468, 22.336], [7.514, 9.663, 18.633], [5.566, 7.212, 17.568], [2.244, 7.004, 16.82], [2.053, 8.307, 21.233], [9.054, 3.06, 21.252], [9.052, 4.434, 22.722], [2.055, 1.619, 22.772], [8.822, 6.719, 16.709], [5.554, 8.306, 21.232], [0.242, 9.639, 18.645], [2.369, 2.043, 17.231], [8.92, 1.807, 17.371], [2.468, 0.225, 14.098], [3.905, 4.598, 18.635], [3.602, 9.743, 18.647], [7.303, 5.726, 22.347], [3.803, 5.726, 22.346], [5.689, 4.586, 14.726], [9.053, 6.875, 22.768], [5.552, 9.68, 22.7], [6.043, 10.244, 13.213], [2.051, 4.434, 22.721], [5.555, 3.058, 21.253], [4.276, 0.992, 18.129], [3.37, 1.01, 15.708], [1.813, 0.375, 18.22], [0.303, 5.725, 22.346], [3.962, 3.357, 16.941], [3.802, 4.466, 20.767], [0.304, 0.469, 22.336], [9.27, 2.714, 15.343], [5.535, 5.938, 19.074], [7.332, 8.22, 17.19], [0.302, 4.467, 20.766], [5.553, 4.434, 22.721], [7.304, 4.468, 20.766], [10.034, 10.401, 16.626], [0.304, 1.944, 20.957], [9.056, 9.679, 22.701], [2.052, 6.875, 22.766], [7.172, 0.62, 17.295], [3.804, 7.19, 20.951], [0.302, 7.189, 20.949], [9.054, 8.305, 21.233], [9.077, 5.69, 18.523], [8.899, 3.206, 19.017], [2.055, 3.058, 21.252], [9.054, 1.618, 22.774], [7.303, 7.189, 20.95], [7.306, 1.944, 20.958], [0.325, 2.823, 17.375], [1.823, 3.247, 15.422], [0.308, 4.521, 18.586], [5.556, 1.619, 22.775], [2.055, 9.681, 22.701], [2.0, 8.54, 19.179], [9.075, 8.468, 19.133], [3.799, 9.714, 20.748], [0.104, 4.019, 15.253], [2.589, 4.337, 12.306], [8.728, 5.254, 15.242], [6.676, 5.78, 11.571], [9.051, 6.436, 12.34], [3.811, 8.374, 17.12], [3.577, 4.545, 15.099], [5.488, 1.726, 16.583], [0.417, 8.081, 17.193], [7.358, 3.938, 14.891], [8.494, 0.716, 13.13], [6.963, 5.788, 16.956]]}, "structure_after_r2SCAN": {"cell_angstrom": [10.5, 10.5, 28.0], "elements": "Si O O O O Si O Si O O O O O O O O Si O O O O Si Si O Si Si Si Si O O O O O O O O O Si O O O Si Si O O O Si O Si Si Si Si O O Si O O O O O O O Si Si O O Si Si O Si O O O O O O O Hf O O O O O O Hf Hf Hf Hf Hf Hf Hf O O Hf Hf Hf Hf Hf Hf Hf Hf Hf Hf O O O O O Hf O O O Hf O O Hf O O O O O O O O O O O O O Hf O O Hf O O O O O Hf O O O O O Nb O O O O O Lu Lu O Nb O O", "tags": "000001100110010111111111100010001000000110111110011101001001010011111110221112121112121112222121111112212212211121221112221222122211222211122112111111111111", "positions_angstrom": [[9.438, 1.567, 7.361], [3.667, 6.087, 7.52], [10.252, 8.343, 5.741], [7.912, 2.169, 7.514], [0.241, 3.894, 8.642], [10.15, 7.488, 12.2], [0.577, 0.688, 13.424], [0.986, 3.529, 7.269], [6.335, 0.138, 7.276], [0.375, 4.923, 16.59], [4.92, 0.005, 10.732], [3.45, 8.221, 9.044], [4.907, 9.695, 5.384], [1.48, 2.131, 10.815], [9.073, 8.654, 8.24], [1.452, 9.007, 14.813], [1.211, 5.159, 12.258], [6.585, 1.8, 14.49], [0.744, 5.195, 10.72], [3.087, 1.962, 13.079], [3.461, 9.478, 12.675], [6.275, 7.002, 10.717], [6.873, 0.985, 13.099], [1.042, 6.736, 12.675], [10.038, 4.894, 9.694], [6.342, 1.71, 7.631], [2.511, 9.424, 8.454], [1.383, 8.343, 5.944], [9.858, 8.9, 12.937], [2.467, 2.821, 7.391], [5.47, 8.047, 7.324], [5.261, 2.635, 6.815], [7.858, 3.932, 13.09], [9.355, 0.16, 6.58], [1.267, 4.969, 6.595], [10.402, 2.577, 6.505], [9.43, 6.233, 8.981], [3.481, 10.419, 5.796], [10.253, 1.352, 8.755], [1.787, 10.334, 9.564], [5.391, 6.498, 9.463], [2.72, 5.62, 6.274], [2.764, 2.689, 11.667], [8.83, 4.304, 10.63], [5.998, 1.869, 9.191], [5.423, 8.021, 11.63], [0.123, 8.629, 15.607], [7.583, 8.795, 5.995], [6.082, 9.27, 6.46], [5.341, 1.577, 10.609], [4.926, 9.504, 12.025], [9.064, 7.697, 9.513], [2.229, 6.995, 5.51], [10.108, 0.269, 11.042], [9.071, 9.065, 6.651], [2.196, 9.582, 5.225], [4.128, 5.288, 16.807], [1.453, 8.596, 7.55], [3.56, 4.339, 5.608], [7.591, 7.782, 10.181], [3.37, 10.364, 7.436], [10.19, 7.972, 10.639], [4.518, 7.212, 8.333], [3.714, 2.834, 6.294], [6.398, 1.853, 11.81], [0.3, 4.187, 13.226], [9.872, 0.01, 12.62], [8.117, 5.021, 11.924], [2.284, 5.404, 14.931], [0.667, 0.927, 10.026], [4.068, 2.577, 10.723], [3.457, 1.497, 5.364], [0.368, 9.077, 20.577], [3.872, 1.304, 20.786], [9.483, 7.582, 15.178], [2.106, 5.085, 18.385], [9.218, -0.092, 18.774], [7.371, -0.169, 22.166], [5.645, 2.738, 18.917], [7.367, 9.077, 20.579], [7.346, 2.687, 16.792], [5.611, 8.17, 18.858], [2.342, 2.618, 18.899], [5.619, 6.238, 22.597], [7.3, 3.963, 18.466], [3.87, -0.17, 22.165], [7.568, 9.082, 18.454], [5.578, 6.627, 17.359], [2.275, 6.246, 16.695], [2.119, 7.668, 21.062], [9.12, 2.422, 21.082], [9.118, 3.796, 22.551], [2.121, 0.981, 22.601], [8.907, 6.287, 16.639], [5.62, 7.668, 21.062], [0.318, 9.07, 18.475], [2.409, 1.481, 17.114], [8.994, 1.246, 17.232], [2.419, 0.063, 13.921], [3.98, 3.998, 18.471], [3.643, 9.113, 18.464], [7.369, 5.088, 22.176], [3.869, 5.088, 22.176], [5.634, 4.319, 14.614], [9.119, 6.237, 22.597], [5.618, 9.042, 22.529], [5.971, 10.129, 13.128], [2.117, 3.796, 22.55], [5.62, 2.42, 21.082], [4.299, 0.374, 17.958], [3.463, 0.602, 15.512], [1.878, -0.245, 18.011], [0.369, 5.087, 22.175], [3.992, 2.822, 16.758], [3.867, 3.828, 20.596], [0.37, -0.169, 22.165], [9.35, 2.38, 15.254], [5.656, 5.339, 18.869], [7.348, 7.653, 16.998], [0.368, 3.829, 20.595], [5.619, 3.796, 22.55], [7.37, 3.83, 20.596], [10.04, 9.912, 16.467], [0.37, 1.306, 20.786], [9.122, 9.04, 22.53], [2.118, 6.237, 22.595], [7.222, 0.075, 17.17], [3.87, 6.552, 20.78], [0.368, 6.551, 20.778], [9.12, 7.667, 21.062], [9.107, 5.086, 18.369], [8.934, 2.607, 18.895], [2.121, 2.42, 21.082], [9.12, 0.98, 22.604], [7.369, 6.551, 20.779], [7.371, 1.306, 20.787], [0.38, 2.177, 17.384], [1.731, 2.686, 15.368], [0.35, 3.906, 18.454], [5.622, 0.98, 22.604], [2.12, 9.043, 22.53], [2.045, 7.928, 19.031], [9.152, 7.828, 18.863], [3.865, 9.076, 20.577], [0.139, 3.671, 15.04], [2.623, 4.288, 12.202], [8.895, 4.916, 15.147], [6.68, 5.664, 11.522], [9.01, 6.328, 12.37], [3.822, 7.764, 16.947], [3.537, 3.769, 14.673], [5.546, 1.259, 16.522], [0.683, 7.677, 16.911], [7.308, 3.756, 14.942], [8.429, 0.602, 13.027], [7.034, 5.188, 16.678]]}, "run_times": ["melt and quench of 2 cells with the learned potential PET-MAD, 64 runs (156 atoms): 2,317 to 8,830 s each on 4 vCPUs (AMD EPYC, Intel Xeon).", "r²SCAN relaxation, 128 runs (156 atoms): 82 to 700 s each on 16 vCPUs (AMD EPYC, Intel Xeon).", "HSE06 single point, 4 runs (156 atoms): 394 to 645 s each on 16 vCPUs (AMD EPYC, Intel Xeon)."]}